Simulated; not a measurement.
{"material": "amorphous Ti₀.₉Ca₀.₁O₁.₉ on GaN", "family": "amorphous insulators on GaN and silicon carbide", "design": {"channel": "GaN", "host": "Ti", "guest": "Ca", "share": 0.1, "nitrogen": 0}, "what": "one periodic stack of amorphous Ti₀.₉Ca₀.₁O₁.₉ and GaN(0001), with two interfaces", "formula": "Ca4Ga120Ti34H18N120O81", "method": "Quenched from the melt with the learned potential PET-MAD, and partly relaxed in r²SCAN with the channel's inner planes held. The barriers use this stack's line-up, HSE06 edges for the channel, and dielectric-dependent PBE0 edges for the vibrating glass. The channel is two mirrored halves, whose backs are capped with hydrogen and face each other across a gap.", "check_against_measurements": {"summary": "Barriers for holes were compared with 18 photoemission values from three groups, mostly of simple oxides on GaN. A change of insulator within one group's values was 0.63 eV off, against 1.03 eV for predicting no change, but among the metal oxides alone it was hardly better than predicting no change. Barriers for electrons failed the same check (1.6 eV off, no better than no change), and oxynitrides, the interface's own dipole and the other properties are unchecked.", "properties": {"barrier for holes": {"bar": "missed, with an error in a change of 0.63 eV, where 0.5 was allowed and predicting no change gives 1.03", "least_change_taken_as_resolved": "0.65 eV"}}, "failed": {"barrier for electrons": "an error in a change of 1.63 eV, against a bar of 0.50 and 1.60 for predicting no change"}}, "known_limit": "Against 12 measured cases on GaN and SiC, ten of this method's conduction edges were within about 0.8 eV, as often high as low. MgO's was about 3 eV too low, and that of an oxide of Al and Ti 1.5 eV too high. So a change in the barrier for electrons between insulators was no better than predicting none.", "caveats": ["By our own rule, a cell is partly crystallised if its cations' strongest Bragg peak is over half a perfect crystal's. Glassy ones have 0.15 to 0.4 of it, and some lie between.", "The hybrid's gaps of these glasses can miss those of real films by about 2 eV either way. Silica's is 9.9 eV against a measured 8.9 (Afanas'ev and Stesmans, 2000), and MgO's barriers on GaN are 2.3 eV for holes and 0.1 for electrons, against a measured 1.2 and 2.8 (Supardan and colleagues, 2019)."], "against_photoemission": "This very pair wasn't compared. In the check's TiO₂ on GaN, the insulator's conduction edge over the channel's valence edge is 0.53 eV above one group's measured value, and the barrier for holes is 0.34 eV above one group's measured value. This design may miss by another amount.", "quench_ps": 13.8, "partly_crystallised": false, "strongest_bragg_peak_of_the_cations": 0.277, "barriers_ev": {"electrons": 0.384, "holes": 1.025}, "r2scan_gap_at_one_k_point_ev": 2.405, "largest_force_left_ev_angstrom": 0.085, "structure_from_learned_potential": {"lattice_angstrom": [[9.567, 5.524, 0.0], [-9.567, 5.524, 0.0], [0.0, 0.0, 45.859]], "sites_fractional": [["Ga", 0.0011, 0.499, 0.6146], ["Ga", 0.1689, 0.8376, 0.6096], ["Ga", 0.001, 0.0022, 0.6127], ["Ga", 0.1721, 0.3372, 0.6116], ["Ga", 0.3367, 0.6678, 0.6127], ["Ga", 0.3366, 0.1699, 0.6106], ["Ga", 0.5015, 0.5017, 0.6105], ["Ga", 0.6668, 0.8363, 0.6119], ["Ga", 0.502, 0.0022, 0.6105], ["Ga", 0.6678, 0.3332, 0.61], ["Ga", 0.8389, 0.6719, 0.6124], ["Ga", 0.8327, 0.1687, 0.6117], ["N", 0.1678, 0.6666, 0.5994], ["N", 0.3367, 0.0029, 0.5966], ["N", 0.1679, 0.1689, 0.5983], ["N", 0.3357, 0.5032, 0.5972], ["N", 0.4994, 0.8343, 0.5972], ["N", 0.5029, 0.3368, 0.5965], ["N", 0.67, 0.67, 0.5987], ["N", 0.8345, 0.0024, 0.5985], ["N", 0.6674, 0.1669, 0.5965], ["N", 0.837, 0.5026, 0.599], ["N", 0.0021, 0.8373, 0.5966], ["N", 0.0024, 0.3339, 0.5984], ["Ga", 0.1667, 0.6659, 0.556], ["Ga", 0.3341, 0.0005, 0.5546], ["Ga", 0.1664, 0.1667, 0.5555], ["Ga", 0.3335, 0.5005, 0.555], ["Ga", 0.4996, 0.8332, 0.5551], ["Ga", 0.5003, 0.3337, 0.5546], ["Ga", 0.6676, 0.6674, 0.5556], ["Ga", 0.8337, 0.0004, 0.5557], ["Ga", 0.6667, 0.1663, 0.5546], ["Ga", 0.8347, 0.5008, 0.5559], ["Ga", 0.0, 0.8341, 0.5549], ["Ga", 0.0002, 0.3336, 0.5558], ["N", 0.0, 0.5, 0.5412], ["N", 0.1667, 0.8333, 0.5412], ["N", 0.0, 0.0, 0.5412], ["N", 0.1667, 0.3333, 0.5412], ["N", 0.3333, 0.6667, 0.5412], ["N", 0.3333, 0.1667, 0.5412], ["N", 0.5, 0.5, 0.5412], ["N", 0.6667, 0.8333, 0.5412], ["N", 0.5, 0.0, 0.5412], ["N", 0.6667, 0.3333, 0.5412], ["N", 0.8333, 0.6667, 0.5412], ["N", 0.8333, 0.1667, 0.5412], ["Ga", 0.0, 0.5, 0.4986], ["Ga", 0.1667, 0.8333, 0.4986], ["Ga", 0.0, 0.0, 0.4986], ["Ga", 0.1667, 0.3333, 0.4986], ["Ga", 0.3333, 0.6667, 0.4986], ["Ga", 0.3333, 0.1667, 0.4986], ["Ga", 0.5, 0.5, 0.4986], ["Ga", 0.6667, 0.8333, 0.4986], ["Ga", 0.5, 0.0, 0.4986], ["Ga", 0.6667, 0.3333, 0.4986], ["Ga", 0.8333, 0.6667, 0.4986], ["Ga", 0.8333, 0.1667, 0.4986], ["N", 0.1667, 0.6667, 0.4846], ["N", 0.3333, 1.0, 0.4846], ["N", 0.1667, 0.1667, 0.4846], ["N", 0.3333, 0.5, 0.4846], ["N", 0.5, 0.8333, 0.4846], ["N", 0.5, 0.3333, 0.4846], ["N", 0.6667, 0.6667, 0.4846], ["N", 0.8333, 1.0, 0.4846], ["N", 0.6667, 0.1667, 0.4846], ["N", 0.8333, 0.5, 0.4846], ["N", 0.0, 0.8333, 0.4846], ["N", 1.0, 0.3333, 0.4846], ["Ga", 0.1667, 0.6667, 0.4419], ["Ga", 0.3333, 1.0, 0.4419], ["Ga", 0.1667, 0.1667, 0.4419], ["Ga", 0.3333, 0.5, 0.4419], ["Ga", 0.5, 0.8333, 0.4419], ["Ga", 0.5, 0.3333, 0.4419], ["Ga", 0.6667, 0.6667, 0.4419], ["Ga", 0.8333, 1.0, 0.4419], ["Ga", 0.6667, 0.1667, 0.4419], ["Ga", 0.8333, 0.5, 0.4419], ["Ga", 0.0, 0.8333, 0.4419], ["Ga", 1.0, 0.3333, 0.4419], ["N", 0.0, 0.5, 0.428], ["N", 0.1667, 0.8333, 0.428], ["N", 0.0, 0.0, 0.428], ["N", 0.1667, 0.3333, 0.428], ["N", 0.3333, 0.6667, 0.428], ["N", 0.3333, 0.1667, 0.428], ["N", 0.5, 0.5, 0.428], ["N", 0.6667, 0.8333, 0.428], ["N", 0.5, 0.0, 0.428], ["N", 0.6667, 0.3333, 0.428], ["N", 0.8333, 0.6667, 0.428], ["N", 0.8333, 0.1667, 0.428], ["Ga", 0.0, 0.5, 0.3853], ["Ga", 0.1667, 0.8333, 0.3853], ["Ga", 0.0, 0.0, 0.3853], ["Ga", 0.1667, 0.3333, 0.3853], ["Ga", 0.3333, 0.6667, 0.3853], ["Ga", 0.3333, 0.1667, 0.3853], ["Ga", 0.5, 0.5, 0.3853], ["Ga", 0.6667, 0.8333, 0.3853], ["Ga", 0.5, 0.0, 0.3853], ["Ga", 0.6667, 0.3333, 0.3853], ["Ga", 0.8333, 0.6667, 0.3853], ["Ga", 0.8333, 0.1667, 0.3853], ["N", 0.1667, 0.6667, 0.3713], ["N", 0.3333, 1.0, 0.3713], ["N", 0.1667, 0.1667, 0.3713], ["N", 0.3333, 0.5, 0.3713], ["N", 0.5, 0.8333, 0.3713], ["N", 0.5, 0.3333, 0.3713], ["N", 0.6667, 0.6667, 0.3713], ["N", 0.8333, 1.0, 0.3713], ["N", 0.6667, 0.1667, 0.3713], ["N", 0.8333, 0.5, 0.3713], ["N", 0.0, 0.8333, 0.3713], ["N", 1.0, 0.3333, 0.3713], ["H", 0.3333, 1.0, 0.3491], ["H", 0.1667, 0.1667, 0.3491], ["H", 0.3333, 0.5, 0.3491], ["H", 0.5, 0.8333, 0.3491], ["H", 0.6667, 0.6667, 0.3491], ["H", 0.6667, 0.1667, 0.3491], ["H", 0.8333, 0.5, 0.3491], ["H", 0.0, 0.8333, 0.3491], ["H", 1.0, 0.3333, 0.3491], ["Ga", 0.9984, 0.5022, 0.9988], ["Ga", 0.1712, 0.8379, 0.9992], ["Ga", 0.9975, 0.9999, 0.0018], ["Ga", 0.1657, 0.3338, 0.0023], ["Ga", 0.3335, 0.668, 0.0001], ["Ga", 0.3327, 0.1688, 0.0012], ["Ga", 0.5017, 0.5033, 0.0008], ["Ga", 0.6634, 0.8292, 0.9966], ["Ga", 0.501, 0.004, 0.9994], ["Ga", 0.6664, 0.3323, 0.0021], ["Ga", 0.8324, 0.6654, 0.0006], ["Ga", 0.8318, 0.1638, 0.0005], ["N", 0.1662, 0.6683, 0.013], ["N", 0.3356, 0.0037, 0.0146], ["N", 0.1654, 0.1657, 0.015], ["N", 0.3339, 0.5024, 0.0148], ["N", 0.5022, 0.837, 0.0127], ["N", 0.5001, 0.3353, 0.0143], ["N", 0.667, 0.6692, 0.0139], ["N", 0.8265, 0.9948, 0.0141], ["N", 0.6673, 0.1663, 0.0148], ["N", 0.833, 0.5003, 0.015], ["N", 0.0015, 0.8327, 0.0132], ["N", 0.9976, 0.3343, 0.0133], ["Ga", 0.1666, 0.6669, 0.056], ["Ga", 0.334, 0.0003, 0.0567], ["Ga", 0.1667, 0.1663, 0.0572], ["Ga", 0.3339, 0.5009, 0.0569], ["Ga", 0.5014, 0.8344, 0.0557], ["Ga", 0.5001, 0.3337, 0.0568], ["Ga", 0.6669, 0.6679, 0.0564], ["Ga", 0.8312, 0.9985, 0.0564], ["Ga", 0.6665, 0.166, 0.0569], ["Ga", 0.8338, 0.5002, 0.0569], ["Ga", 0.0006, 0.833, 0.0563], ["Ga", 0.9991, 0.3336, 0.0563], ["N", 0.0, 0.5, 0.0706], ["N", 0.1667, 0.8333, 0.0706], ["N", 0.0, 0.0, 0.0706], ["N", 0.1667, 0.3333, 0.0706], ["N", 0.3333, 0.6667, 0.0706], ["N", 0.3333, 0.1667, 0.0706], ["N", 0.5, 0.5, 0.0706], ["N", 0.6667, 0.8333, 0.0706], ["N", 0.5, 0.0, 0.0706], ["N", 0.6667, 0.3333, 0.0706], ["N", 0.8333, 0.6667, 0.0706], ["N", 0.8333, 0.1667, 0.0706], ["Ga", 0.0, 0.5, 0.1133], ["Ga", 0.1667, 0.8333, 0.1133], ["Ga", 0.0, 0.0, 0.1133], ["Ga", 0.1667, 0.3333, 0.1133], ["Ga", 0.3333, 0.6667, 0.1133], ["Ga", 0.3333, 0.1667, 0.1133], ["Ga", 0.5, 0.5, 0.1133], ["Ga", 0.6667, 0.8333, 0.1133], ["Ga", 0.5, 0.0, 0.1133], ["Ga", 0.6667, 0.3333, 0.1133], ["Ga", 0.8333, 0.6667, 0.1133], ["Ga", 0.8333, 0.1667, 0.1133], ["N", 0.1667, 0.6667, 0.1272], ["N", 0.3333, 1.0, 0.1272], ["N", 0.1667, 0.1667, 0.1272], ["N", 0.3333, 0.5, 0.1272], ["N", 0.5, 0.8333, 0.1272], ["N", 0.5, 0.3333, 0.1272], ["N", 0.6667, 0.6667, 0.1272], ["N", 0.8333, 1.0, 0.1272], ["N", 0.6667, 0.1667, 0.1272], ["N", 0.8333, 0.5, 0.1272], ["N", 0.0, 0.8333, 0.1272], ["N", 1.0, 0.3333, 0.1272], ["Ga", 0.1667, 0.6667, 0.1699], ["Ga", 0.3333, 1.0, 0.1699], ["Ga", 0.1667, 0.1667, 0.1699], ["Ga", 0.3333, 0.5, 0.1699], ["Ga", 0.5, 0.8333, 0.1699], ["Ga", 0.5, 0.3333, 0.1699], ["Ga", 0.6667, 0.6667, 0.1699], ["Ga", 0.8333, 1.0, 0.1699], ["Ga", 0.6667, 0.1667, 0.1699], ["Ga", 0.8333, 0.5, 0.1699], ["Ga", 0.0, 0.8333, 0.1699], ["Ga", 1.0, 0.3333, 0.1699], ["N", 0.0, 0.5, 0.1839], ["N", 0.1667, 0.8333, 0.1839], ["N", 0.0, 0.0, 0.1839], ["N", 0.1667, 0.3333, 0.1839], ["N", 0.3333, 0.6667, 0.1839], ["N", 0.3333, 0.1667, 0.1839], ["N", 0.5, 0.5, 0.1839], ["N", 0.6667, 0.8333, 0.1839], ["N", 0.5, 0.0, 0.1839], ["N", 0.6667, 0.3333, 0.1839], ["N", 0.8333, 0.6667, 0.1839], ["N", 0.8333, 0.1667, 0.1839], ["Ga", 0.0, 0.5, 0.2265], ["Ga", 0.1667, 0.8333, 0.2265], ["Ga", 0.0, 0.0, 0.2265], ["Ga", 0.1667, 0.3333, 0.2265], ["Ga", 0.3333, 0.6667, 0.2265], ["Ga", 0.3333, 0.1667, 0.2265], ["Ga", 0.5, 0.5, 0.2265], ["Ga", 0.6667, 0.8333, 0.2265], ["Ga", 0.5, 0.0, 0.2265], ["Ga", 0.6667, 0.3333, 0.2265], ["Ga", 0.8333, 0.6667, 0.2265], ["Ga", 0.8333, 0.1667, 0.2265], ["N", 0.1667, 0.6667, 0.2405], ["N", 0.3333, 1.0, 0.2405], ["N", 0.1667, 0.1667, 0.2405], ["N", 0.3333, 0.5, 0.2405], ["N", 0.5, 0.8333, 0.2405], ["N", 0.5, 0.3333, 0.2405], ["N", 0.6667, 0.6667, 0.2405], ["N", 0.8333, 1.0, 0.2405], ["N", 0.6667, 0.1667, 0.2405], ["N", 0.8333, 0.5, 0.2405], ["N", 0.0, 0.8333, 0.2405], ["N", 1.0, 0.3333, 0.2405], ["H", 0.3333, 1.0, 0.2627], ["H", 0.1667, 0.1667, 0.2627], ["H", 0.3333, 0.5, 0.2627], ["H", 0.5, 0.8333, 0.2627], ["H", 0.6667, 0.6667, 0.2627], ["H", 0.6667, 0.1667, 0.2627], ["H", 0.8333, 0.5, 0.2627], ["H", 0.0, 0.8333, 0.2627], ["H", 1.0, 0.3333, 0.2627], ["Ti", 0.2107, 0.9456, 0.783], ["O", 0.7176, 0.0465, 0.91], ["Ti", 0.1894, 0.8236, 0.7215], ["Ti", 0.1591, 0.4696, 0.8364], ["O", 0.5123, 0.8432, 0.7443], ["O", 0.5668, 0.707, 0.819], ["Ti", 0.9221, 0.9413, 0.7599], ["Ti", 0.3045, 0.4132, 0.8809], ["Ti", 0.0192, 0.8567, 0.6691], ["O", 0.2097, 0.4859, 0.7003], ["O", 0.3338, 0.5088, 0.9165], ["O", 0.3077, 0.1413, 0.7832], ["O", 0.3673, 0.6688, 0.6529], ["O", 0.6753, 0.4738, 0.6921], ["O", 0.4922, 0.1754, 0.6938], ["O", 0.2175, 0.8891, 0.9604], ["Ti", 0.902, 0.2157, 0.7896], ["O", 0.5748, 0.1999, 0.751], ["O", 0.7219, 0.8406, 0.7711], ["O", 0.3572, 0.6853, 0.9607], ["O", 0.6461, 0.3066, 0.6498], ["O", 0.4861, 0.4787, 0.6507], ["O", 0.1938, 0.3644, 0.6522], ["O", 0.0233, 0.1386, 0.911], ["O", 0.3404, 0.185, 0.9598], ["O", 0.2452, 0.5055, 0.7996], ["O", 0.2067, 0.7933, 0.8011], ["O", 0.9177, 0.8805, 0.8037], ["Ti", 0.8186, 0.4738, 0.9409], ["O", 0.7426, 0.1043, 0.753], ["O", 0.9801, 0.2228, 0.7004], ["Ti", 0.5166, 0.3461, 0.6735], ["O", 0.5882, 0.6667, 0.9009], ["Ti", 0.4244, 0.5404, 0.8015], ["O", 0.0099, 0.4758, 0.6542], ["Ti", 0.3371, 0.0349, 0.9402], ["Ti", 0.7333, 0.6891, 0.9283], ["O", 0.8815, 0.7063, 0.6512], ["Ti", 0.3673, 0.5061, 0.6798], ["O", 0.5072, 0.042, 0.9593], ["Ti", 0.8752, 0.0183, 0.9338], ["O", 0.1944, 0.9889, 0.8258], ["O", 0.5091, 0.2058, 0.833], ["Ca", 0.6233, 0.3332, 0.8808], ["O", 0.6838, 0.3246, 0.962], ["Ca", 0.8967, 0.1628, 0.8679], ["O", 0.8098, 0.1367, 0.9601], ["O", 0.3245, 0.2837, 0.9072], ["O", 0.7757, 0.2693, 0.7075], ["Ca", 0.187, 0.5085, 0.7501], ["O", 0.9782, 0.5176, 0.9592], ["O", 0.4975, 0.6799, 0.7003], ["Ti", 0.349, 0.2013, 0.8226], ["Ca", 0.3741, 0.1919, 0.7345], ["Ti", 0.6027, 0.6527, 0.8598], ["O", 0.7232, 0.6836, 0.7309], ["Ti", 0.5783, 0.7203, 0.7397], ["O", 0.6655, 0.1211, 0.8598], ["Ti", 0.9823, 0.8872, 0.8416], ["O", 0.8561, 0.8561, 0.9154], ["O", 0.9848, 0.1139, 0.774], ["O", 0.3306, 0.959, 0.7504], ["O", 0.3815, 0.912, 0.858], ["O", 0.2043, 0.0024, 0.699], ["Ti", 0.6844, 0.1589, 0.9358], ["Ti", 0.5263, 0.0051, 0.7571], ["Ti", 0.8089, 0.5988, 0.7159], ["O", 0.5021, 0.1081, 0.9082], ["O", 0.6396, 0.8471, 0.6511], ["Ti", 0.8166, 0.0923, 0.7161], ["O", 0.8693, 0.9626, 0.7234], ["O", 0.9917, 0.7458, 0.7048], ["O", 0.4522, 0.5743, 0.7613], ["O", 0.216, 0.0071, 0.9072], ["O", 0.1827, 0.3294, 0.9629], ["Ti", 0.671, 0.1765, 0.6735], ["O", 0.3765, 0.5366, 0.8507], ["O", 0.7503, 0.2595, 0.7977], ["O", 0.1504, 0.6748, 0.7393], ["O", 0.4561, 0.8223, 0.9069], ["O", 0.153, 0.6177, 0.8463], ["O", 0.997, 0.3112, 0.8232], ["O", 0.7802, 0.8128, 0.8503], ["O", 0.5004, 0.0009, 0.6519], ["Ti", 0.3328, 0.3676, 0.9435], ["O", 0.333, 0.8594, 0.6947], ["Ti", 0.5216, 0.9837, 0.8852], ["O", 0.9674, 0.0038, 0.9631], ["Ti", 0.7654, 0.307, 0.7473], ["O", 0.8104, 0.1868, 0.6513], ["O", 0.0263, 0.0436, 0.8612], ["Ti", 0.4654, 0.7006, 0.9314], ["O", 0.3937, 0.3745, 0.6999], ["O", 0.752, 0.5466, 0.9106], ["O", 0.0353, 0.7723, 0.8561], ["O", 0.5082, 0.9875, 0.7958], ["O", 0.2821, 0.2415, 0.8569], ["Ti", 0.0628, 0.3735, 0.6756], ["Ti", 0.5048, 0.8307, 0.6738], ["O", 0.7826, 0.3225, 0.9136], ["Ti", 0.1629, 0.1166, 0.8911], ["O", 0.6493, 0.0058, 0.6956], ["Ti", 0.7406, 0.8672, 0.811], ["O", 0.1301, 0.367, 0.8725], ["O", 0.649, 0.7943, 0.9547], ["O", 0.9975, 0.992, 0.6527], ["O", 0.9569, 0.348, 0.7616], ["O", 0.7683, 0.042, 0.8169], ["O", 0.0693, 0.9003, 0.7571], ["O", 0.8052, 0.6343, 0.961], ["O", 0.1779, 0.8767, 0.6492], ["O", 0.4939, 0.4995, 0.9601], ["Ti", 0.6211, 0.1291, 0.8207], ["O", 0.4202, 0.3823, 0.8073], ["Ti", 0.3372, 0.0196, 0.6739], ["Ti", 0.2062, 0.808, 0.8401], ["O", 0.8102, 0.4882, 0.7451], ["O", 0.6163, 0.5092, 0.8567], ["O", 0.3602, 0.1766, 0.6501]]}, "structure_after_r2scan": {"lattice_angstrom": [[9.567, 5.524, 0.0], [-9.567, 5.524, 0.0], [0.0, 0.0, 45.859]], "sites_fractional": [["Ga", 0.0002, 0.498, 0.6146], ["Ga", 0.1672, 0.8361, 0.6095], ["Ga", 0.9997, 0.0007, 0.6127], ["Ga", 0.1699, 0.3353, 0.6115], ["Ga", 0.3354, 0.6662, 0.6126], ["Ga", 0.335, 0.1681, 0.6105], ["Ga", 0.4995, 0.4997, 0.6107], ["Ga", 0.6654, 0.8348, 0.6122], ["Ga", 0.5004, 0.0004, 0.6106], ["Ga", 0.6663, 0.3318, 0.6102], ["Ga", 0.8374, 0.6702, 0.6122], ["Ga", 0.8319, 0.1681, 0.6122], ["N", 0.1667, 0.6656, 0.5994], ["N", 0.3355, 0.0016, 0.5967], ["N", 0.1667, 0.1674, 0.5983], ["N", 0.3342, 0.5014, 0.5973], ["N", 0.4985, 0.8329, 0.5974], ["N", 0.5016, 0.3353, 0.5967], ["N", 0.6682, 0.6683, 0.5989], ["N", 0.8331, 0.0015, 0.5988], ["N", 0.6666, 0.1657, 0.5968], ["N", 0.8357, 0.5008, 0.599], ["N", 0.0007, 0.8362, 0.5966], ["N", 0.001, 0.333, 0.5984], ["Ga", 0.1665, 0.6658, 0.556], ["Ga", 0.334, 0.0004, 0.5547], ["Ga", 0.1662, 0.1665, 0.5555], ["Ga", 0.3333, 0.5003, 0.5551], ["Ga", 0.4996, 0.8331, 0.5552], ["Ga", 0.5003, 0.3336, 0.5547], ["Ga", 0.6672, 0.6672, 0.5557], ["Ga", 0.8335, 0.0004, 0.5558], ["Ga", 0.6667, 0.1662, 0.5548], ["Ga", 0.8345, 0.5005, 0.5559], ["Ga", 0.9998, 0.834, 0.5548], ["Ga", 1.0, 0.3334, 0.5558], ["N", 0.0, 0.5, 0.5412], ["N", 0.1667, 0.8333, 0.5412], ["N", 0.0, 0.0, 0.5412], ["N", 0.1667, 0.3333, 0.5412], ["N", 0.3333, 0.6667, 0.5412], ["N", 0.3333, 0.1667, 0.5412], ["N", 0.5, 0.5, 0.5412], ["N", 0.6667, 0.8333, 0.5412], ["N", 0.5, 0.0, 0.5412], ["N", 0.6667, 0.3333, 0.5412], ["N", 0.8333, 0.6667, 0.5412], ["N", 0.8333, 0.1667, 0.5412], ["Ga", 0.0, 0.5, 0.4986], ["Ga", 0.1667, 0.8333, 0.4986], ["Ga", 0.0, 0.0, 0.4986], ["Ga", 0.1667, 0.3333, 0.4986], ["Ga", 0.3333, 0.6667, 0.4986], ["Ga", 0.3333, 0.1667, 0.4986], ["Ga", 0.5, 0.5, 0.4986], ["Ga", 0.6667, 0.8333, 0.4986], ["Ga", 0.5, 0.0, 0.4986], ["Ga", 0.6667, 0.3333, 0.4986], ["Ga", 0.8333, 0.6667, 0.4986], ["Ga", 0.8333, 0.1667, 0.4986], ["N", 0.1667, 0.6667, 0.4846], ["N", 0.3333, 1.0, 0.4846], ["N", 0.1667, 0.1667, 0.4846], ["N", 0.3333, 0.5, 0.4846], ["N", 0.5, 0.8333, 0.4846], ["N", 0.5, 0.3333, 0.4846], ["N", 0.6667, 0.6667, 0.4846], ["N", 0.8333, 1.0, 0.4846], ["N", 0.6667, 0.1667, 0.4846], ["N", 0.8333, 0.5, 0.4846], ["N", 0.0, 0.8333, 0.4846], ["N", 1.0, 0.3333, 0.4846], ["Ga", 0.1667, 0.6667, 0.4419], ["Ga", 0.3333, 1.0, 0.4419], ["Ga", 0.1667, 0.1667, 0.4419], ["Ga", 0.3333, 0.5, 0.4419], ["Ga", 0.5, 0.8333, 0.4419], ["Ga", 0.5, 0.3333, 0.4419], ["Ga", 0.6667, 0.6667, 0.4419], ["Ga", 0.8333, 1.0, 0.4419], ["Ga", 0.6667, 0.1667, 0.4419], ["Ga", 0.8333, 0.5, 0.4419], ["Ga", 0.0, 0.8333, 0.4419], ["Ga", 1.0, 0.3333, 0.4419], ["N", 0.0, 0.5, 0.428], ["N", 0.1667, 0.8333, 0.428], ["N", 0.0, 0.0, 0.428], ["N", 0.1667, 0.3333, 0.428], ["N", 0.3333, 0.6667, 0.428], ["N", 0.3333, 0.1667, 0.428], ["N", 0.5, 0.5, 0.428], ["N", 0.6667, 0.8333, 0.428], ["N", 0.5, 0.0, 0.428], ["N", 0.6667, 0.3333, 0.428], ["N", 0.8333, 0.6667, 0.428], ["N", 0.8333, 0.1667, 0.428], ["Ga", 0.0, 0.5, 0.3853], ["Ga", 0.1667, 0.8333, 0.3853], ["Ga", 0.0, 0.0, 0.3853], ["Ga", 0.1667, 0.3333, 0.3853], ["Ga", 0.3333, 0.6667, 0.3853], ["Ga", 0.3333, 0.1667, 0.3853], ["Ga", 0.5, 0.5, 0.3853], ["Ga", 0.6667, 0.8333, 0.3853], ["Ga", 0.5, 0.0, 0.3853], ["Ga", 0.6667, 0.3333, 0.3853], ["Ga", 0.8333, 0.6667, 0.3853], ["Ga", 0.8333, 0.1667, 0.3853], ["N", 0.1667, 0.6667, 0.3713], ["N", 0.3333, 1.0, 0.3713], ["N", 0.1667, 0.1667, 0.3713], ["N", 0.3333, 0.5, 0.3713], ["N", 0.5, 0.8333, 0.3713], ["N", 0.5, 0.3333, 0.3713], ["N", 0.6667, 0.6667, 0.3713], ["N", 0.8333, 1.0, 0.3713], ["N", 0.6667, 0.1667, 0.3713], ["N", 0.8333, 0.5, 0.3713], ["N", 0.0, 0.8333, 0.3713], ["N", 1.0, 0.3333, 0.3713], ["H", 0.3333, 1.0, 0.3491], ["H", 0.1667, 0.1667, 0.3491], ["H", 0.3333, 0.5, 0.3491], ["H", 0.5, 0.8333, 0.3491], ["H", 0.6667, 0.6667, 0.3491], ["H", 0.6667, 0.1667, 0.3491], ["H", 0.8333, 0.5, 0.3491], ["H", 0.0, 0.8333, 0.3491], ["H", 1.0, 0.3333, 0.3491], ["Ga", 0.9978, 0.5002, 0.9987], ["Ga", 0.17, 0.8362, 0.9995], ["Ga", 0.9963, 0.9979, 0.0018], ["Ga", 0.165, 0.3321, 0.0024], ["Ga", 0.3332, 0.6667, 0.0004], ["Ga", 0.3324, 0.1672, 0.001], ["Ga", 0.5013, 0.5019, 0.0001], ["Ga", 0.6633, 0.8286, 0.9965], ["Ga", 0.4995, 0.0022, 0.9996], ["Ga", 0.6665, 0.3309, 0.0019], ["Ga", 0.8315, 0.6627, 0.0002], ["Ga", 0.83, 0.1611, 0.0005], ["N", 0.1656, 0.6667, 0.013], ["N", 0.3347, 0.0024, 0.0147], ["N", 0.1647, 0.1637, 0.0149], ["N", 0.334, 0.5007, 0.0146], ["N", 0.502, 0.8357, 0.0128], ["N", 0.5001, 0.3344, 0.014], ["N", 0.6665, 0.6678, 0.0135], ["N", 0.8263, 0.9937, 0.0144], ["N", 0.6664, 0.1647, 0.0148], ["N", 0.8328, 0.4986, 0.0149], ["N", 0.0, 0.8305, 0.0132], ["N", 0.9966, 0.332, 0.0132], ["Ga", 0.1664, 0.6666, 0.056], ["Ga", 0.3339, 0.0003, 0.0568], ["Ga", 0.1666, 0.166, 0.0571], ["Ga", 0.334, 0.5006, 0.0568], ["Ga", 0.5015, 0.8344, 0.0558], ["Ga", 0.5001, 0.3338, 0.0567], ["Ga", 0.6668, 0.6677, 0.0562], ["Ga", 0.8312, 0.9985, 0.0565], ["Ga", 0.6664, 0.166, 0.0569], ["Ga", 0.8337, 0.5001, 0.0568], ["Ga", 0.0002, 0.8326, 0.0562], ["Ga", 0.9989, 0.3334, 0.0563], ["N", 0.0, 0.5, 0.0706], ["N", 0.1667, 0.8333, 0.0706], ["N", 0.0, 0.0, 0.0706], ["N", 0.1667, 0.3333, 0.0706], ["N", 0.3333, 0.6667, 0.0706], ["N", 0.3333, 0.1667, 0.0706], ["N", 0.5, 0.5, 0.0706], ["N", 0.6667, 0.8333, 0.0706], ["N", 0.5, 0.0, 0.0706], ["N", 0.6667, 0.3333, 0.0706], ["N", 0.8333, 0.6667, 0.0706], ["N", 0.8333, 0.1667, 0.0706], ["Ga", 0.0, 0.5, 0.1133], ["Ga", 0.1667, 0.8333, 0.1133], ["Ga", 0.0, 0.0, 0.1133], ["Ga", 0.1667, 0.3333, 0.1133], ["Ga", 0.3333, 0.6667, 0.1133], ["Ga", 0.3333, 0.1667, 0.1133], ["Ga", 0.5, 0.5, 0.1133], ["Ga", 0.6667, 0.8333, 0.1133], ["Ga", 0.5, 0.0, 0.1133], ["Ga", 0.6667, 0.3333, 0.1133], ["Ga", 0.8333, 0.6667, 0.1133], ["Ga", 0.8333, 0.1667, 0.1133], ["N", 0.1667, 0.6667, 0.1272], ["N", 0.3333, 1.0, 0.1272], ["N", 0.1667, 0.1667, 0.1272], ["N", 0.3333, 0.5, 0.1272], ["N", 0.5, 0.8333, 0.1272], ["N", 0.5, 0.3333, 0.1272], ["N", 0.6667, 0.6667, 0.1272], ["N", 0.8333, 1.0, 0.1272], ["N", 0.6667, 0.1667, 0.1272], ["N", 0.8333, 0.5, 0.1272], ["N", 0.0, 0.8333, 0.1272], ["N", 1.0, 0.3333, 0.1272], ["Ga", 0.1667, 0.6667, 0.1699], ["Ga", 0.3333, 1.0, 0.1699], ["Ga", 0.1667, 0.1667, 0.1699], ["Ga", 0.3333, 0.5, 0.1699], ["Ga", 0.5, 0.8333, 0.1699], ["Ga", 0.5, 0.3333, 0.1699], ["Ga", 0.6667, 0.6667, 0.1699], ["Ga", 0.8333, 1.0, 0.1699], ["Ga", 0.6667, 0.1667, 0.1699], ["Ga", 0.8333, 0.5, 0.1699], ["Ga", 0.0, 0.8333, 0.1699], ["Ga", 1.0, 0.3333, 0.1699], ["N", 0.0, 0.5, 0.1839], ["N", 0.1667, 0.8333, 0.1839], ["N", 0.0, 0.0, 0.1839], ["N", 0.1667, 0.3333, 0.1839], ["N", 0.3333, 0.6667, 0.1839], ["N", 0.3333, 0.1667, 0.1839], ["N", 0.5, 0.5, 0.1839], ["N", 0.6667, 0.8333, 0.1839], ["N", 0.5, 0.0, 0.1839], ["N", 0.6667, 0.3333, 0.1839], ["N", 0.8333, 0.6667, 0.1839], ["N", 0.8333, 0.1667, 0.1839], ["Ga", 0.0, 0.5, 0.2265], ["Ga", 0.1667, 0.8333, 0.2265], ["Ga", 0.0, 0.0, 0.2265], ["Ga", 0.1667, 0.3333, 0.2265], ["Ga", 0.3333, 0.6667, 0.2265], ["Ga", 0.3333, 0.1667, 0.2265], ["Ga", 0.5, 0.5, 0.2265], ["Ga", 0.6667, 0.8333, 0.2265], ["Ga", 0.5, 0.0, 0.2265], ["Ga", 0.6667, 0.3333, 0.2265], ["Ga", 0.8333, 0.6667, 0.2265], ["Ga", 0.8333, 0.1667, 0.2265], ["N", 0.1667, 0.6667, 0.2405], ["N", 0.3333, 1.0, 0.2405], ["N", 0.1667, 0.1667, 0.2405], ["N", 0.3333, 0.5, 0.2405], ["N", 0.5, 0.8333, 0.2405], ["N", 0.5, 0.3333, 0.2405], ["N", 0.6667, 0.6667, 0.2405], ["N", 0.8333, 1.0, 0.2405], ["N", 0.6667, 0.1667, 0.2405], ["N", 0.8333, 0.5, 0.2405], ["N", 0.0, 0.8333, 0.2405], ["N", 1.0, 0.3333, 0.2405], ["H", 0.3333, 1.0, 0.2627], ["H", 0.1667, 0.1667, 0.2627], ["H", 0.3333, 0.5, 0.2627], ["H", 0.5, 0.8333, 0.2627], ["H", 0.6667, 0.6667, 0.2627], ["H", 0.6667, 0.1667, 0.2627], ["H", 0.8333, 0.5, 0.2627], ["H", 0.0, 0.8333, 0.2627], ["H", 1.0, 0.3333, 0.2627], ["Ti", 0.1983, 0.9358, 0.7832], ["O", 0.7018, 0.0311, 0.9103], ["Ti", 0.1835, 0.8125, 0.7204], ["Ti", 0.1404, 0.4587, 0.8374], ["O", 0.504, 0.8386, 0.7435], ["O", 0.5466, 0.6925, 0.8197], ["Ti", 0.9066, 0.9341, 0.7618], ["Ti", 0.2831, 0.3979, 0.8814], ["Ti", 0.014, 0.8522, 0.6691], ["O", 0.1995, 0.4755, 0.6999], ["O", 0.3263, 0.5006, 0.9167], ["O", 0.2963, 0.1302, 0.7832], ["O", 0.3616, 0.6639, 0.6528], ["O", 0.6707, 0.4708, 0.6915], ["O", 0.4858, 0.169, 0.6937], ["O", 0.2126, 0.8837, 0.9607], ["Ti", 0.8807, 0.206, 0.7914], ["O", 0.5589, 0.1899, 0.7508], ["O", 0.705, 0.8283, 0.7719], ["O", 0.3561, 0.6791, 0.961], ["O", 0.6417, 0.3015, 0.65], ["O", 0.4782, 0.4714, 0.6507], ["O", 0.1848, 0.3552, 0.6522], ["O", 0.0014, 0.1197, 0.9115], ["O", 0.3383, 0.1814, 0.9597], ["O", 0.2237, 0.4935, 0.8002], ["O", 0.1942, 0.7831, 0.8016], ["O", 0.8978, 0.8695, 0.8047], ["Ti", 0.8164, 0.4608, 0.9401], ["O", 0.7277, 0.0973, 0.7537], ["O", 0.9716, 0.2206, 0.703], ["Ti", 0.5102, 0.3407, 0.6735], ["O", 0.5793, 0.6538, 0.9015], ["Ti", 0.4024, 0.5278, 0.802], ["O", 0.0074, 0.4731, 0.6542], ["Ti", 0.3289, 0.0288, 0.9401], ["Ti", 0.7252, 0.6708, 0.9284], ["O", 0.8783, 0.7025, 0.651], ["Ti", 0.3572, 0.4974, 0.6799], ["O", 0.501, 0.0352, 0.9596], ["Ti", 0.8554, 0.9927, 0.9349], ["O", 0.1789, 0.9784, 0.826], ["O", 0.4879, 0.1922, 0.8337], ["Ca", 0.6224, 0.3228, 0.8796], ["O", 0.6805, 0.3167, 0.9618], ["Ca", 0.8813, 0.1538, 0.8704], ["O", 0.7992, 0.1226, 0.9605], ["O", 0.3022, 0.2694, 0.9079], ["O", 0.7637, 0.2636, 0.7079], ["Ca", 0.1652, 0.4895, 0.7501], ["O", 0.9748, 0.5054, 0.9591], ["O", 0.4868, 0.6712, 0.7003], ["Ti", 0.3273, 0.1864, 0.8231], ["Ca", 0.3582, 0.1793, 0.7338], ["Ti", 0.5821, 0.6353, 0.8604], ["O", 0.7085, 0.6743, 0.7311], ["Ti", 0.5639, 0.7105, 0.7404], ["O", 0.6526, 0.1172, 0.861], ["Ti", 0.9601, 0.8702, 0.8427], ["O", 0.8479, 0.8378, 0.9152], ["O", 0.9666, 0.1069, 0.7758], ["O", 0.3154, 0.9467, 0.7499], ["O", 0.3725, 0.9044, 0.8576], ["O", 0.2001, 0.9944, 0.6991], ["Ti", 0.6755, 0.1464, 0.9365], ["Ti", 0.5126, 0.9969, 0.7572], ["Ti", 0.7997, 0.5947, 0.7161], ["O", 0.4907, 0.0987, 0.9085], ["O", 0.6359, 0.8409, 0.6515], ["Ti", 0.8069, 0.0855, 0.7173], ["O", 0.8573, 0.9549, 0.7249], ["O", 0.9841, 0.7403, 0.705], ["O", 0.433, 0.5654, 0.7618], ["O", 0.2042, 0.9974, 0.908], ["O", 0.1801, 0.3244, 0.963], ["Ti", 0.6667, 0.171, 0.6734], ["O", 0.3561, 0.5214, 0.8511], ["O", 0.7268, 0.2448, 0.7993], ["O", 0.1407, 0.6633, 0.7386], ["O", 0.4442, 0.8095, 0.9065], ["O", 0.1394, 0.6094, 0.8473], ["O", 0.9745, 0.2998, 0.825], ["O", 0.7598, 0.794, 0.8508], ["O", 0.4974, 0.9979, 0.6518], ["Ti", 0.3288, 0.3626, 0.9434], ["O", 0.3292, 0.8519, 0.6941], ["Ti", 0.5097, 0.974, 0.8856], ["O", 0.9593, 0.99, 0.9631], ["Ti", 0.7502, 0.2994, 0.7473], ["O", 0.8141, 0.1879, 0.6521], ["O", 0.0067, 0.028, 0.8617], ["Ti", 0.4604, 0.6926, 0.9312], ["O", 0.3859, 0.3662, 0.6998], ["O", 0.7423, 0.5304, 0.9103], ["O", 0.0212, 0.7604, 0.8564], ["O", 0.4887, 0.9743, 0.7958], ["O", 0.2591, 0.2284, 0.8576], ["Ti", 0.0515, 0.3629, 0.6752], ["Ti", 0.4996, 0.8214, 0.6742], ["O", 0.778, 0.3091, 0.9136], ["Ti", 0.1423, 0.1014, 0.8919], ["O", 0.6437, 0.0012, 0.6955], ["Ti", 0.72, 0.8531, 0.812], ["O", 0.1098, 0.3573, 0.874], ["O", 0.6513, 0.7976, 0.9543], ["O", 0.9957, 0.9893, 0.6528], ["O", 0.9367, 0.3396, 0.7635], ["O", 0.7444, 0.0264, 0.8179], ["O", 0.0538, 0.8945, 0.7588], ["O", 0.8025, 0.6234, 0.9609], ["O", 0.1732, 0.8724, 0.6491], ["O", 0.4953, 0.4987, 0.9591], ["Ti", 0.5983, 0.1128, 0.8218], ["O", 0.3941, 0.3676, 0.8077], ["Ti", 0.3339, 0.0139, 0.6736], ["Ti", 0.1937, 0.7999, 0.8404], ["O", 0.797, 0.4816, 0.7451], ["O", 0.5953, 0.4916, 0.8571], ["O", 0.3558, 0.1709, 0.6501]]}, "definitions": "The barrier for holes is the channel's valence edge less the insulator's, and that for electrons is the insulator's conduction edge less the channel's. By our own rule, the glass's valence edge passes over one filled level for every 20 anions, which in oxides usually puts it 0.2 to 0.7 eV under the highest, and with nitrogen can put it further. Its conduction edge passes over up to as many empty levels that are spread over fewer than ten atoms.", "run_times": ["r²SCAN and HSE06 on the channel's crystal (4 atoms): 11 s on 16 vCPUs (Intel Xeon).", "melt, quench and vibrations of the glass with PET-MAD, 6 runs (107 atoms): 1,808 to 2,379 s each on 4 vCPUs (AMD EPYC).", "r²SCAN relaxation of the glass in the DFT code, 6 runs (107 atoms): 238 to 727 s each on 16 vCPUs (Intel Xeon).", "levels of the glass in the DFT code, once with HSE06 and twice with dielectric-dependent PBE0, 6 runs (107 atoms): 481 to 1,075 s each on 16 vCPUs (Intel Xeon).", "melt and quench of the insulator on the channel with PET-MAD, 10 runs (287 atoms): 1,204 to 1,695 s each on 16 vCPUs (AMD EPYC).", "r²SCAN relaxation of the stack in the DFT code, 10 runs (377 atoms): 394 to 1,107 s each on 16 vCPUs (Intel Xeon)."]}